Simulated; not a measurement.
{"formula": "SrPd2Bi2", "space_group": "P4/nmm", "property": "electric field gradients and quadrupole couplings", "method": {"name": "r²SCAN+rVV10", "program": "our DFT code", "known_error": "In our tests on 74 crystals, 83 quadrupole couplings of various elements lay typically 10% from the measured ones, and within 25% four times in five, though small ones can be far off."}, "notes": ["The gradients are for atoms at rest. Vzz is the tensor's principal value of largest size. A coupling is the size of eQVzz/h, for the isotope's tabulated quadrupole moment Q (Stone, IAEA, INDC(NDS)-0833, 2021, and for Bi arXiv:2503.19488). A site's number counts its element's sites in the structure's order. The gradients are calculated with harder PAW data than usual, which can change the gradients at elements other than Bi by about a tenth.", "Spin–orbit coupling is left out, which can move the gradients at and beside Bi. In our tests it moved some heavy elements' by next to nothing, and Bi's in Bi₂Se₃ by over half.", "The remaining notes are on the crystal's structure and ground state.", "A real form can lie above another if it is made at high pressure or temperature. DFT can also misrank two forms, as r²SCAN puts rutile above anatase, and hcp Co above bcc."], "caution": "Some of these results are doubtful; see the notes after them.", "values": {"sites": {"Sr": {"Vzz_1e21_V_per_m2": 0.53, "asymmetry": 0.0, "isotope": "87Sr", "quadrupole_coupling_size_MHz": 3.91, "highest_NQR_line_MHz": 0.651}, "Pd1": {"Vzz_1e21_V_per_m2": 0.9, "asymmetry": 0.0, "isotope": "105Pd", "quadrupole_coupling_size_MHz": 14.4, "highest_NQR_line_MHz": 4.32}, "Pd2": {"Vzz_1e21_V_per_m2": -0.6, "asymmetry": 0.0, "isotope": "105Pd", "quadrupole_coupling_size_MHz": 9.6, "highest_NQR_line_MHz": 2.88}, "Bi1": {"Vzz_1e21_V_per_m2": -35.3, "asymmetry": 0.0, "Vzz_axis": "along c", "isotope": "209Bi", "quadrupole_coupling_size_MHz": 360, "highest_NQR_line_MHz": 60.1}, "Bi2": {"Vzz_1e21_V_per_m2": 6.97, "asymmetry": 0.0, "Vzz_axis": "along c (towards a neighbouring Pd)", "isotope": "209Bi", "quadrupole_coupling_size_MHz": 71.2, "highest_NQR_line_MHz": 11.9}}}, "structure": {"origin_choice": 2, "cell": {"a": 4.817, "c": 10.844}, "sites": [["Sr", "2c", 0.25, 0.25, 0.2371], ["Pd", "2a", 0.75, 0.25, 0], ["Pd", "2c", 0.25, 0.25, 0.6288], ["Bi", "2b", 0.75, 0.25, 0.5], ["Bi", "2c", 0.25, 0.25, 0.8762]], "relaxed_in": "r²SCAN+rVV10", "starting_structure": "a calculated one from the Materials Project"}, "ground_state": {"method": "r²SCAN+rVV10", "program": "our DFT code", "energy_above_hull_meV_per_atom": 6, "magnetic_order": "none"}, "notes_on_the_results": {"notes": ["By Löwdin's projections, Bi1's p orbital along the axis of Vzz holds 1.24 electrons, and the two across it 1.03 each on average; Bi2's p orbital along the axis of Vzz holds 1.12 electrons, and the two across it 1.19 each on average. These counts move charge from anions to cations, so they compare only between sites with like neighbours, and to about 0.03 electron. In our tests such counts followed large changes of a gradient, but not always those of about 10%.", "The gradient at Pd1 and Pd2 is what is left of large parts that cancel. In our repeats of gradients over 0.3 × 10²¹ V/m² that passed our other checks, our DFT code's and VASP's sizes differed by over a quarter at 3 of 36 sites of Pd and 12 of 55 of Pt.", "At Sr, Pd1 and Pd2, a coarser mesh of k-points may change the gradient by up to a quarter, or by 0.04 × 10²¹ V/m² where it is small.", "The remaining notes are on the crystal's structure and ground state.", "The crystal lies 6 meV per atom above another structure of this formula, one from the Materials Project in space group P2_1/m."]}, "run_times": {"this_property": ["Our DFT code, r²SCAN+rVV10 single point with electric field gradients, 2 runs (10 atoms, 800 eV cutoff): 52 s (1,568 k-points) and 55 s (726 k-points) on 16 vCPUs (AMD EPYC).", "Our DFT code, r²SCAN+rVV10 single point (10 atoms, 384 k-points): 27 s on 4 vCPUs (AMD EPYC).", "Together these used 30 vCPU-minutes."]}}